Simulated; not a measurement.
{"formula": "W10O29", "space_group": "P2/m", "property": "relaxed structure and ground state", "method": {"name": "HSEsol", "program": "dft", "in_general": "The crystal is relaxed with density functional theory in a plane-wave PAW code, using HSEsol, a hybrid of PBEsol with a quarter of exact exchange at short range, with spin. DFT starts from a learned potential's guess (PET-MAD or PET-OMat) where that lies near the starting structure, and from the starting structure too where the guess goes far. A few collinear magnetic orders are tried wherever a moment survives, and the relaxation keeps the starting symmetry unless such an order lowers it. All this is at 0 K, for perfectly ordered crystals, without zero-point energy, spin–orbit coupling, a Hubbard U or long-range dispersion forces. Here r²SCAN relaxes each crystal first and searches its magnetic orders. HSEsol then relaxes it again on a coarser k-mesh, and its energy is corrected to the usual mesh by the change that r²SCAN shows between the two. In HSE06, where we tested it, that leaves an error of about 2 meV per atom in an insulator, and up to 20 in a metal. Where both functionals give a crystal no moments and a gap of over 0.15 eV, and r²SCAN shows that the coarser mesh displaces its structure, that is corrected in the same way.", "caveats": ["HSEsol keeps HSE06's screening length, which HSE06's authors chose partly by its agreement with 13 solids' measured band gaps."]}, "notes": ["HSEsol began from r²SCAN's result, and ran on a coarser k-mesh. Its energy is corrected to the usual mesh by the change that r²SCAN shows between the two, which in a metal leaves it uncertain by 5 to 20 meV per atom."], "structure": {"cell": {"a": 11.961, "b": 3.749, "c": 23.472, "beta": 94.37}, "sites": [["W", "2m", 0.017, 0, 0.8228], ["W", "2m", 0.1137, 0, 0.3299], ["W", "2m", 0.1441, 0, 0.9731], ["W", "2m", 0.1761, 0, 0.6188], ["W", "2m", 0.2348, 0, 0.4861], ["W", "2m", 0.2711, 0, 0.1233], ["W", "2m", 0.3082, 0, 0.7727], ["W", "2m", 0.4001, 0, 0.2758], ["W", "2m", 0.4365, 0, 0.925], ["W", "2m", 0.4744, 0, 0.5681], ["O", "1a", 0, 0, 0], ["O", "1d", 0.5, 0, 0], ["O", "2m", 0.034, 0, 0.638], ["O", "2m", 0.0512, 0, 0.2594], ["O", "2m", 0.082, 0, 0.8952], ["O", "2m", 0.1236, 0, 0.5323], ["O", "2m", 0.1271, 0, 0.1542], ["O", "2m", 0.1607, 0, 0.7906], ["O", "2m", 0.1724, 0, 0.4161], ["O", "2m", 0.2089, 0, 0.0506], ["O", "2m", 0.2501, 0, 0.6867], ["O", "2m", 0.2593, 0, 0.3123], ["O", "2m", 0.2908, 0, 0.9484], ["O", "2m", 0.3183, 0, 0.5741], ["O", "2m", 0.3355, 0, 0.2061], ["O", "2m", 0.3695, 0, 0.8445], ["O", "2m", 0.401, 0, 0.4799], ["O", "2m", 0.4182, 0, 0.103], ["O", "2m", 0.454, 0, 0.7422], ["O", "2m", 0.4666, 0, 0.3622], ["O", "2n", 0.0163, 0.5, 0.8184], ["O", "2n", 0.1136, 0.5, 0.3382], ["O", "2n", 0.1442, 0.5, 0.9729], ["O", "2n", 0.1779, 0.5, 0.6111], ["O", "2n", 0.2511, 0.5, 0.4887], ["O", "2n", 0.2725, 0.5, 0.1279], ["O", "2n", 0.3062, 0.5, 0.7663], ["O", "2n", 0.4023, 0.5, 0.2844], ["O", "2n", 0.4361, 0.5, 0.9227], ["O", "2n", 0.4718, 0.5, 0.5623]], "relaxed_in": "HSEsol", "starting_structure": "a measured one from the Crystallography Open Database", "before_relaxation": {"space_group": "P2/m", "cell": {"a": 12.1, "b": 3.78, "c": 23.4, "beta": 95}, "sites": [["W", "2m", 0.019, 0, 0.822], ["W", "2m", 0.11, 0, 0.331], ["W", "2m", 0.147, 0, 0.974], ["W", "2m", 0.178, 0, 0.618], ["W", "2m", 0.24, 0, 0.483], ["W", "2m", 0.273, 0, 0.128], ["W", "2m", 0.308, 0, 0.771], ["W", "2m", 0.403, 0, 0.28], ["W", "2m", 0.437, 0, 0.923], ["W", "2m", 0.47, 0, 0.568], ["O", "1a", 0, 0, 0], ["O", "1d", 0.5, 0, 0], ["O", "2m", 0.034, 0, 0.643], ["O", "2m", 0.046, 0, 0.255], ["O", "2m", 0.083, 0, 0.898], ["O", "2m", 0.105, 0, 0.525], ["O", "2m", 0.127, 0, 0.153], ["O", "2m", 0.163, 0, 0.796], ["O", "2m", 0.175, 0, 0.407], ["O", "2m", 0.21, 0, 0.051], ["O", "2m", 0.243, 0, 0.694], ["O", "2m", 0.257, 0, 0.306], ["O", "2m", 0.292, 0, 0.948], ["O", "2m", 0.313, 0, 0.578], ["O", "2m", 0.338, 0, 0.204], ["O", "2m", 0.372, 0, 0.847], ["O", "2m", 0.4, 0, 0.474], ["O", "2m", 0.418, 0, 0.103], ["O", "2m", 0.452, 0, 0.745], ["O", "2m", 0.467, 0, 0.356], ["O", "2n", 0.019, 0.5, 0.822], ["O", "2n", 0.11, 0.5, 0.331], ["O", "2n", 0.147, 0.5, 0.974], ["O", "2n", 0.178, 0.5, 0.618], ["O", "2n", 0.24, 0.5, 0.483], ["O", "2n", 0.273, 0.5, 0.128], ["O", "2n", 0.308, 0.5, 0.771], ["O", "2n", 0.403, 0.5, 0.28], ["O", "2n", 0.437, 0.5, 0.923], ["O", "2n", 0.47, 0.5, 0.568]]}}, "values": {"volume_Å3_per_atom": 13.46, "density_g_per_cm3": 7.29, "formation_energy_eV_per_atom": -2.166, "band_gap_eV": 0.0, "magnetic_order": "none"}, "measured": ["Measured at an unlisted temperature: a = 12.100 Å, b = 3.780 Å, c = 23.400 Å and β = 95.00° (Arkiv foer Kemi 1, 513, 1949; COD 1538317). The relaxed volume is 1.6% smaller. In the measured cell, the relaxed fractional coordinates put every atom within 0.27 Å of its measured place. One W atom's nearest neighbours in the measured crystal include O at 1.88 Å, and in the relaxed one those two lie 2.12 Å apart, while another O has come from 1.88 to 1.76 Å."], "notes_on_the_results": {"notes": ["Relaxed W₁₀O₂₉: space group P2/m, 78 atoms in the primitive cell, 13.46 Å³ per atom, 7.29 g/cm³", "Neighbours: W1, W2, W3, W4, W6, W7, W8 and W9 have 6 O at 1.76 to 2.12 Å [WO₆ octahedron, uneven bonds, angles 73 to 101°]. W5 has 6 O at 1.75 to 2.22 Å [WO₆ octahedron, uneven bonds, angles 72 to 107°]. W10 has 6 O (5 at 1.73 to 1.93 and 1 at 2.19 Å) [WO₆ octahedron, uneven bonds, angles 74 to 106°]. O1, O2, O3, O5, O7, O8, O10, O12, O13, O16, O18, O19, O21, O22, O23, O24, O25, O26, O27, O28, O29 and O30 have 2 W at 1.78 to 1.99 Å (167 to 180° apart). O4, O9, O11, O15 and O20 have 2 W (1 at 1.73 to 1.76 and 1 at 2.04 to 2.12 Å) (169 to 179° apart). O6 has 2 W at 1.78 and 2.08 Å (114° apart). O14 and O17 have 3 W at 1.88 to 2.22 Å. The shortest W–W distance is 3.24 Å.", "DFT ends in this structure both from the starting structure and from a learned potential's guess. Those two relaxations were in r²SCAN, from whose result HSEsol went on.", "Formation energy: −2.166 eV per atom, from bcc W (space group Im-3m) and O₂ molecules.", "Magnetism: no moments. No lower state with moments came from a search in r²SCAN. HSEsol wasn't started with opposed spins, with which it often opens a gap in a salt whose d levels are partly filled. So such a state may lie lower.", "r²SCAN had relaxed the crystal to 13.82 Å³ per atom.", "Band gap (HSEsol): none, so it is a metal."]}, "run_times": {"this_calculation": ["The learned potential PET-MAD, first guess at the structure, which DFT may not use (78 atoms): 38 s on 4 vCPUs (AMD EPYC).", "r²SCAN single point, 3 runs (78 atoms): from 4 s (10 k-points, spin-polarised) to 6 s (108 k-points) on one H100 GPU, summing to 14 s.", "r²SCAN single point, 8 runs (78 atoms, 16 k-points, light settings): from 27 s to 3.4 min (spin-polarised) on 4 vCPUs, summing to 14 min.", "r²SCAN single point, 5 runs (78 atoms): from 21 s to 1.7 min (both of those: 16 k-points, spin-polarised, light settings) on 16 vCPUs, summing to 4.5 min.", "r²SCAN relaxation, 2 runs (78 atoms): 5 s (21 k-points, 9 steps) and 9 s (42 k-points, 15 steps) on one H100 GPU.", "r²SCAN+U single point, 20 runs (78 atoms): from 19 s (16 k-points, light settings) to 8.6 min (16 k-points, spin-polarised, light settings) on 16 vCPUs, summing to 55 min.", "r²SCAN+U search for the lowest filling of the orbitals (78 atoms, 4 k-points, spin-polarised, light settings): 6.4 min on 16 vCPUs (AMD EPYC).", "HSEsol single point, 2 runs (78 atoms, 6 k-points): 11 to 17 min each on 32 vCPUs (Intel Xeon).", "HSEsol relaxation (78 atoms, 6 k-points, 13 steps): 51 min on 32 vCPUs (AMD EPYC).", "Together these used 61 vCPU-hours and 28 s of an H100."]}}